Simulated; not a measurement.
{"material": "amorphous Si₉₀Zr₁₀ oxide", "family": "silicate glasses and oxynitrides", "design": {"base": "Si", "second": "Zr", "second_percent": 10, "third": null, "third_percent": 0, "fourth": null, "fourth_percent": 0, "nitrogen": 0}, "nominal_atomic_percent": {"O": 66.67, "Si": 30.0, "Zr": 3.33}, "method": "One cell of this glass, which learned potentials quenched from the melt and DFT then relaxed. One cell's values scatter about the glass's. Springs kept the hot anions from pairing. So fast a quench leaves more disorder than a real glass has, and the composition may really crystallise or unmix. VASP then calculated the cells in r²SCAN+rVV10 at one k-point, without spin. A cell counts as relaxed if no force is over 0.15 eV/Å. A learned potential proposes how the ions follow a strain or a field, and directions in which it slides are pinned. That can leave one cell's modulus a fifth too high. The moduli are Voigt's averages, an upper bound. Neighbours are counted within 1.32 times the cation's usual distance to its three nearest anions, and their means are over the cations. The mean bond length averages each kind of bond's median. The formation energy is from the elements' crystals and molecules, whose runs had their own cutoff and k-meshes, with no correction. The electrons' responses are plain r²SCAN's. The spectrum is of independent electrons on a finer mesh, with the empty bands raised by HSE06's shift. Tauc's line is fitted where α is 30,000 to 100,000 per cm, and no gap is given where it ends well below the cells' lowest transitions. The index is at 633 nm, from ε∞ in a finite field, with that spectrum's dispersion.", "check_against_measurements": {"summary": "Against measurements on dense films and bulk glasses of oxides and oxynitrides, this method's mean error, and its root-mean-square error in a change, were: density 1% low and 5% (45 cases); Young's modulus 18% low and 21% (29 cases); index 1% high and 3% (34 cases); dielectric constant κ 3% low and 37% (76 cases); Tauc gap 13% low and 23% (31 cases, and 1 with no value). Over amorphous materials of all sorts, they were 1% high and 2% for 50 bond lengths, and 1% high and 13% for 53 coordination numbers. No formation energy or thermal conductivity was compared.", "properties": {"density": {"bar": "met", "least_change_taken_as_resolved": "12%"}, "Young's modulus": {"bar": "missed, with an error in a change of 21% (23% among films), against a bar of 11% and 64% for predicting no change", "least_change_taken_as_resolved": "26%"}, "refractive index": {"bar": "missed, with an error in a change of 4.1% among films, against a bar of 3.5% and 19% for predicting no change", "least_change_taken_as_resolved": "7%"}, "dielectric constant κ": {"bar": "missed, with an error in a change of 37% (45% among films), against a bar of 15% and 90% for predicting no change", "least_change_taken_as_resolved": "57%"}, "Tauc gap": {"bar": "missed, with an error in a change of 23%, against a bar of 9% and 39% for predicting no change", "least_change_taken_as_resolved": "26%"}, "mean bond length": {"bar": "missed, with an error in a change of 2.7% among films, against a bar of 2% and 22% for predicting no change", "least_change_taken_as_resolved": "4%"}, "mean coordination number": {"bar": "missed, with an error in a change of 13% (15% among films), against a bar of 10% and 69% for predicting no change", "least_change_taken_as_resolved": "17%"}}}, "atoms_in_the_cell": {"O": 66, "Si": 30, "Zr": 3}, "density_g_per_cm3": 2.554, "youngs_modulus_gpa": 68.144, "mean_coordination": 4.091, "mean_bond_length_angstrom": 1.665, "formation_energy_ev_per_atom": -3.02, "static_dielectric_constant": 4.433, "refractive_index": 1.535, "tauc_gap_ev": 6.599, "bulk_modulus_gpa": 38.2, "shear_modulus_gpa": 28.33, "electronic_dielectric_constant": 2.325, "hse06_gap_between_levels_at_gamma_ev": 6.338, "failures": [], "structure_from_the_learned_potential": {"cubic_cell_side_angstrom": 11.239, "positions_angstrom": {"O": [[1.409, 1.555, 6.236], [6.156, 8.728, 0.518], [0.926, 6.378, 1.261], [11.016, 11.042, 0.697], [10.179, 4.693, 5.578], [2.726, 7.223, 2.773], [10.148, 4.807, 1.056], [2.216, 5.181, 8.287], [8.588, 8.764, 9.906], [1.174, 9.538, 10.397], [5.88, 5.982, 4.906], [1.465, 4.412, 5.38], [4.31, 6.725, 9.359], [9.911, 2.168, 4.559], [6.609, 3.314, 7.678], [2.205, 4.682, 2.858], [0.419, 6.764, 6.485], [4.076, 2.486, 7.864], [6.069, 7.302, 2.636], [2.991, 4.933, 10.783], [7.475, 8.033, 4.836], [9.202, 9.169, 1.207], [5.184, 4.287, 9.566], [3.626, 8.643, 0.599], [4.026, 4.036, 4.704], [8.528, 0.121, 0.0], [9.047, 2.693, 6.979], [7.87, 3.715, 4.862], [8.411, 3.378, 2.265], [2.848, 11.156, 4.759], [2.274, 2.323, 3.893], [5.432, 10.791, 4.874], [5.007, 9.231, 9.523], [6.827, 1.308, 3.654], [2.3, 8.387, 8.307], [4.341, 0.589, 2.625], [0.435, 5.11, 10.21], [0.457, 0.513, 3.851], [7.874, 6.933, 0.625], [4.765, 11.009, 0.184], [4.713, 4.984, 7.057], [6.999, 1.086, 6.439], [1.642, 2.91, 9.415], [8.015, 5.835, 3.42], [3.283, 6.416, 5.491], [10.258, 7.155, 10.996], [6.822, 7.313, 8.787], [3.92, 9.386, 3.141], [6.856, 2.044, 0.294], [6.095, 4.028, 2.831], [9.333, 2.617, 11.086], [9.421, 7.226, 7.9], [9.376, 0.276, 2.586], [8.078, 10.533, 4.987], [10.795, 2.42, 2.105], [0.413, 6.283, 3.892], [4.233, 2.281, 0.916], [9.88, 8.636, 5.73], [2.284, 0.343, 0.658], [7.909, 1.495, 9.049], [4.755, 7.897, 7.197], [11.223, 9.143, 7.928], [1.898, 11.053, 8.472], [1.525, 9.39, 1.82], [7.848, 9.187, 7.271], [5.362, 6.066, 0.39]], "Si": [[1.704, 1.062, 4.731], [9.703, 3.293, 1.271], [3.783, 0.766, 1.031], [9.299, 3.323, 5.51], [8.125, 1.585, 10.665], [4.474, 5.464, 10.414], [2.947, 8.645, 2.088], [5.109, 3.722, 8.045], [5.308, 7.878, 8.672], [7.64, 2.09, 7.55], [1.83, 4.5, 9.687], [1.341, 9.564, 8.775], [0.296, 5.543, 5.337], [10.421, 1.331, 3.272], [9.496, 10.762, 1.141], [6.854, 0.375, 4.969], [1.205, 10.357, 0.55], [4.158, 10.777, 3.899], [6.336, 7.202, 1.048], [6.861, 6.848, 3.968], [4.863, 9.434, 11.119], [8.948, 8.029, 0.075], [7.598, 4.273, 3.368], [1.539, 6.14, 2.713], [4.519, 5.38, 5.464], [11.051, 5.854, 0.241], [2.489, 3.871, 4.218], [8.188, 8.133, 8.472], [10.602, 7.943, 7.019], [8.315, 9.111, 5.693]], "Zr": [[3.019, 6.798, 7.441], [5.968, 2.234, 2.038], [2.264, 1.686, 8.01]]}}, "structure_relaxed_by_dft": {"cubic_cell_side_angstrom": 11.22, "positions_angstrom": {"O": [[1.394, 1.54, 6.233], [6.14, 8.728, 0.522], [0.945, 6.352, 1.247], [10.978, 11.025, 0.724], [10.163, 4.704, 5.571], [2.744, 7.199, 2.759], [10.129, 4.801, 1.056], [2.211, 5.142, 8.257], [8.569, 8.754, 9.891], [1.15, 9.535, 10.394], [5.891, 5.962, 4.902], [1.47, 4.388, 5.376], [4.296, 6.71, 9.328], [9.898, 2.181, 4.553], [6.61, 3.322, 7.663], [2.222, 4.655, 2.852], [0.441, 6.757, 6.475], [4.082, 2.481, 7.85], [6.065, 7.298, 2.635], [2.973, 4.924, 10.762], [7.47, 8.028, 4.83], [9.165, 9.145, 1.225], [5.178, 4.284, 9.559], [3.61, 8.63, 0.579], [4.035, 3.999, 4.71], [8.492, 0.109, 0.006], [9.039, 2.699, 6.973], [7.852, 3.721, 4.857], [8.401, 3.367, 2.265], [2.838, 11.116, 4.746], [2.267, 2.296, 3.889], [5.429, 10.776, 4.866], [4.991, 9.224, 9.496], [6.815, 1.333, 3.656], [2.29, 8.333, 8.343], [4.326, 0.607, 2.626], [0.421, 5.098, 10.18], [0.436, 0.49, 3.852], [7.849, 6.914, 0.604], [4.739, 11.007, 0.183], [4.706, 4.986, 7.05], [6.992, 1.088, 6.432], [1.632, 2.88, 9.419], [8.021, 5.835, 3.405], [3.28, 6.389, 5.455], [10.247, 7.154, 10.984], [6.802, 7.312, 8.753], [3.937, 9.371, 3.113], [6.829, 2.042, 0.288], [6.084, 4.049, 2.815], [9.318, 2.597, 11.071], [9.414, 7.218, 7.885], [9.326, 0.288, 2.592], [8.079, 10.53, 4.966], [10.787, 2.412, 2.103], [0.431, 6.262, 3.879], [4.21, 2.308, 0.921], [9.88, 8.621, 5.707], [2.263, 0.357, 0.671], [7.897, 1.488, 9.036], [4.722, 7.888, 7.164], [11.216, 9.139, 7.912], [1.94, 11.012, 8.463], [1.525, 9.376, 1.834], [7.855, 9.187, 7.253], [5.332, 6.071, 0.393]], "Si": [[1.689, 1.037, 4.727], [9.693, 3.284, 1.268], [3.762, 0.789, 1.032], [9.284, 3.333, 5.505], [8.103, 1.577, 10.65], [4.454, 5.462, 10.395], [2.948, 8.625, 2.077], [5.11, 3.725, 8.036], [5.282, 7.872, 8.639], [7.635, 2.091, 7.542], [1.817, 4.479, 9.666], [1.346, 9.535, 8.779], [0.311, 5.532, 5.329], [10.393, 1.328, 3.271], [9.455, 10.74, 1.155], [6.848, 0.385, 4.961], [1.188, 10.348, 0.569], [4.157, 10.757, 3.887], [6.318, 7.198, 1.046], [6.86, 6.839, 3.964], [4.848, 9.431, 11.092], [8.93, 8.016, 0.077], [7.591, 4.273, 3.358], [1.559, 6.116, 2.699], [4.524, 5.361, 5.449], [11.035, 5.845, 0.237], [2.497, 3.843, 4.216], [8.175, 8.124, 8.453], [10.598, 7.935, 7.005], [8.317, 9.108, 5.674]], "Zr": [[2.993, 6.774, 7.407], [5.947, 2.245, 2.039], [2.274, 1.672, 8.004]]}}, "run_times": ["melt and quench on the learned potential PET-MAD-S 1.6 (with VASP's single points, to correct its pressure), 6 runs (99 to 102 atoms): 3,942 to 9,111 s each on 4 vCPUs (AMD EPYC, Intel Xeon).", "r²SCAN+rVV10 relaxation in VASP, 6 runs (99 to 102 atoms): 442 to 699 s each on 16 vCPUs (AMD EPYC).", "r²SCAN response to a field in VASP, 4 runs (99 to 102 atoms): 837 to 3,121 s each on 16 vCPUs (AMD EPYC, Intel Xeon).", "r²SCAN response to a field in VASP (again, by damped steps, as the Born charges had missed their sum rule), 3 runs (99 to 102 atoms): 1,271 to 3,292 s each on 16 vCPUs (AMD EPYC, Intel Xeon).", "r²SCAN+rVV10 force constants in VASP, 4 runs (99 to 102 atoms): 441 to 1,039 s each on 16 vCPUs (AMD EPYC, Intel Xeon).", "r²SCAN+rVV10 elastic constants in VASP, 5 runs (99 to 102 atoms): 567 to 1,328 s each on 16 vCPUs (AMD EPYC, Intel Xeon).", "HSE06 levels in VASP, 4 runs (99 to 102 atoms): 142 to 227 s each on 16 vCPUs (AMD EPYC, Intel Xeon).", "r²SCAN optical spectrum in VASP, 4 runs (99 to 102 atoms): 474 to 664 s each on 16 vCPUs (AMD EPYC, Intel Xeon).", "r²SCAN+rVV10 elastic constants in VASP, with no result: 764 s on 16 vCPUs (AMD EPYC)."]}